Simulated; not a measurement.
{"formula": "CaPd4CuSn2", "space_group": "R-3m", "property": "Bader charges", "method": {"name": "r²SCAN, with Bader's analysis of the density", "program": "our DFT code", "known_error": "In our tests on over 100 crystals, our DFT code's and VASP's mean charges of an element differed by 0.01 e in the median, and by about 0.3 e at most, in perchlorates, where our DFT code's match a calculation with all the electrons."}, "notes": ["Sites are numbered by element in the order of the structure's list, and are given only where an element's atoms differ by 0.05 e or more.", "A Bader charge is not an oxidation state: in a salt it's usually smaller, and in an alloy it also counts how the atoms share the space.", "Our own script averages the atoms' charges, and gives any maximum of the density on a bond between two like atoms of a non-metal or metalloid to those atoms.", "Electrons between the atoms, as in an electride, count as an atom's unless the density has a maximum there.", "The values leave out spin–orbit coupling."], "structure": {"cell": {"a": 4.506, "c": 24.533}, "sites": [["Ca", "3a", 0, 0, 0], ["Pd", "6c", 0, 0, 0.1304], ["Pd", "6c", 0, 0, 0.3979], ["Cu", "3b", 0, 0, 0.5], ["Sn", "6c", 0, 0, 0.2424]], "relaxed_in": "r²SCAN", "starting_structure": "a calculated one from the Alexandria database"}, "values": {"mean_charges_e": {"Ca": 1.4, "Pd": -0.64, "Cu": 0.24, "Sn": 0.45}, "charges_of_unlike_sites_e": {"Pd1": -0.47, "Pd2": -0.8}, "mean_basin_volumes_Å3": {"Ca": 13.2, "Pd": 20.0, "Cu": 11.8, "Sn": 19.4}}, "ground_state": {"method": "r²SCAN", "program": "our DFT code", "energy_above_hull_meV_per_atom": 49, "magnetic_order": "none"}, "run_times": {"this_property": ["Our DFT code, r²SCAN single point with Bader charges (8 atoms, 722 k-points): 28 s on 4 vCPUs (AMD EPYC)."]}}